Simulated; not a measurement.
{"formula": "W6PCl17", "space_group": "C2", "property": "relaxed structure and formation energy", "method": {"name": "r²SCAN+U+rVV10 (U = 3 eV on W)", "program": "dft", "known_error": "On oxides and halides with a U in our tests, it missed measured formation enthalpies by 0.03 eV per atom and volumes by 2% on average. Its competing phases and elements may have used any of our builds. Put on one zero, their energies agreed within 0.13 meV per atom in nine of ten, but about one magnetic run in fifty ended in another state."}, "notes": ["A learned potential took the relaxation's first steps, and DFT finished it. No distortion of lower symmetry was looked for, except any that an order of spins or orbitals brings, so the crystal may be unstable against one.", "The values with spin–orbit coupling rest on a further run, with no atom moved and the spins started along c. All the others leave it out.", "The hull is built from a list of measured and predicted phases of these elements, in the same method. Most of those were relaxed by a learned potential and then loosely by DFT, which in a few left the potential's cell as it was.", "The energies of the metals with a U, and of O₂, F₂ and Cl₂, each have a shift that is fitted to measured formation enthalpies.", "A label such as W1 counts that element's sites, in the structure's order.", "The crystal's structure is within 0.1 Å of space group Imm2.", "The formation energy is relative to W's fitted energy, black P (measured enthalpies usually start from red P or else from white P, which lies higher) and Cl₂'s fitted energy.", "Our list of phases has no other structure of this formula, so none was compared.", "Its gap is called direct or indirect in the zone of the magnetic cell, which is twice as large as the crystal's primitive cell and folds its bands.", "The formation energy isn't corrected for spin–orbit coupling.", "The magnetic orders were compared without spin–orbit coupling, which is strong on W, and can change which is lowest.", "r²SCAN+U+rVV10 can choose the wrong magnetic order, or give one to a crystal that really has none.", "With a U, an order of the d orbitals can distort a crystal far more than it really does."], "caution": "Some of these results are doubtful; see the notes after them.", "values": {"formation_energy_eV_per_atom": -0.887, "energy_above_hull_meV_per_atom": 137, "band_gap_eV": 1.18, "gap_is_direct": true, "least_direct_gap_eV": 1.18, "density_g_per_cm3": 5.1, "volume_Å3_per_atom": 23.57, "magnetic_order": "antiferromagnetic", "kind_of_order_is_decided_in_this_method": true, "net_moment_μB_per_formula_unit": 0.0, "band_gap_with_spin_orbit_eV": 1.15, "dimensions_of_bonding": 1, "is_polar": true, "nearest_neighbours_Å": {"W–Cl": 2.31, "W–P": 2.5}, "neighbours": {"W1": "5 Cl at 2.42 to 2.52 Å, 1 P at 2.50 Å and 3 W (1 at 3.23, 1 at 3.24 and 1 at 3.25 Å) [WCl₅P octahedron, angles 82 to 98°]", "W2": "5 Cl at 2.34 to 2.47 Å, 1 P at 2.61 Å and 2 W at 2.84 and 2.91 Å [WCl₅P octahedron, angles 86 to 93°]", "W3": "5 Cl at 2.31 to 2.45 Å, 1 P at 2.51 Å and 3 W (1 at 2.91, 1 at 3.24 and 1 at 3.25 Å) [WCl₅P octahedron, angles 86 to 97°]", "P": "6 W (2 at 2.50, 2 at 2.51 and 2 at 2.61 Å)", "Cl1, Cl2, Cl3, Cl5 and Cl6": "2 W at 2.41 to 2.52 Å (83 to 99° apart)", "Cl4, Cl7 and Cl8": "2 W at 2.45 to 2.47 Å (70 to 73° apart)", "Cl9 and Cl10": "1 W at 2.31 to 2.34 Å"}, "lowest_mixture_of_other_formulas": [{"formula": "WCl3", "space_group": "R-3", "share_of_atoms": 0.944, "formation_energy_eV_per_atom": -1.085}, {"formula": "P", "share_of_atoms": 0.042}, {"formula": "W", "share_of_atoms": 0.014}], "energy_above_that_mixture_meV_per_atom": 137}, "structure": {"cell": {"a": 17.694, "b": 9.91, "c": 7.013, "beta": 113.08}, "sites": [["W", "4c", 0.0003, 0, 0.2308], ["W", "4c", 0.0871, 0.4127, 0.088], ["W", "4c", 0.1509, 0.1382, 0.1486], ["P", "2a", 0, 0.1921, 0], ["Cl", "2a", 0, 0.816, 0], ["Cl", "2b", 0, 0.1617, 0.5], ["Cl", "2b", 0, 0.8321, 0.5], ["Cl", "4c", 0.0005, 0.5162, 0.7531], ["Cl", "4c", 0.1477, 0.9683, 0.3961], ["Cl", "4c", 0.1479, 0.9699, 0.8978], ["Cl", "4c", 0.1682, 0.3054, 0.42], ["Cl", "4c", 0.1684, 0.3078, 0.9147], ["Cl", "4c", 0.1726, 0.6023, 0.1712], ["Cl", "4c", 0.2075, 0.6198, 0.7059]], "relaxed_in": "r²SCAN+U+rVV10 (U = 3 eV on W)", "before_relaxation": {"source": "a calculated one from the Materials Project", "space_group": "Imm2", "cell": {"a": 6.867, "b": 16.393, "c": 10.437}, "sites": [["W", "4c", 0.2024, 0, 0], ["W", "4d", 0, 0.0792, 0.3931], ["W", "4d", 0, 0.1409, 0.1411], ["P", "2a", 0, 0, 0.1965], ["Cl", "2a", 0, 0, 0.8098], ["Cl", "2b", 0, 0.5, 0.3446], ["Cl", "2b", 0, 0.5, 0.6402], ["Cl", "4c", 0.2443, 0, 0.5131], ["Cl", "4d", 0, 0.1711, 0.567], ["Cl", "4d", 0, 0.2832, 0.1413], ["Cl", "8e", 0.2321, 0.3476, 0.7947], ["Cl", "8e", 0.2396, 0.1449, 0.9716]]}}, "notes_on_the_results": {"notes": ["The crystal's relaxation began in space group Imm2 with 24 atoms in the primitive cell, and didn't keep that symmetry.", "Through its 1 P and 5 Cl, W1 shares edges with 4 W, and corners with 2 W (W–P–W 129 to 130°). Through its 1 P and 5 Cl, W2 shares faces with 2 W, and corners with 3 W (W–P–W 129 to 135°). Through its 1 P and 5 Cl, W3 shares a face with 1 W, edges with 2 W, and corners with 2 W (W–P–W 135 to 155°).", "The strongest bonds, judged by their lengths, form chains, and the shortest contact between those is Cl–Cl at 3.40 Å.", "The lowest calculated mixture of competing phases rests on the fitted energy of W, with which that metal's compounds are usually off by 0.1 eV for each of its atoms, and seldom by over 0.3. Alloys and other metal-rich compounds of W are left out in r²SCAN+U+rVV10, and one of them might lower the mixture.", "Occupations of the d shells' natural orbitals, out of 1 for each spin, with U = 3 eV on W: W1, majority 0.98, 0.93, 0.76, 0.39, 0.34 and minority 0.35, 0.30, 0.22, 0.16, 0.12; W2, majority 0.96, 0.92, 0.78, 0.39, 0.33 and minority 0.34, 0.29, 0.26, 0.14, 0.12; W3, majority 0.96, 0.87, 0.51, 0.42, 0.35 and minority 0.37, 0.33, 0.32, 0.23, 0.14.", "The electrons with a U may settle in several states, and this is the lowest that a search found in this cell. The orbitals with a U have less symmetry than the starting structure, and the atoms were free to follow.", "A U works against bonds between atoms of Mo or W, and favours moments in their place. In our tests the U stretched the Mo–Mo pairs of four halides 0.6 to 0.7 Å beyond their measured lengths, which r²SCAN alone missed by 0.2 to 0.3. It stretched two other crystals' by 0.2, and left several as they were. In this crystal, atoms of Mo or W have moments, and their polyhedra share edges or faces. Not all such neighbours really bond. But if these do, their moments, their couplings and the gap may be false, and a form with shorter bonds may be more stable.", "The gap in r²SCAN+U+rVV10 may be too narrow, but a U on Mo or W can also open a gap in a crystal that is really a metal."]}, "run_times": {"relaxation_and_ground_state": ["The learned potential PET-MAD, first guess at the structure, which DFT may not use (24 atoms): 10 s on 4 vCPUs (Intel Xeon).", "r²SCAN+U+rVV10 single point, 65 runs (spin-polarised): from 13 s (24 atoms, 24 k-points, light settings) to 2.9 min (48 atoms, 36 k-points, light settings) on 16 vCPUs (AMD EPYC), summing to 34 min.", "r²SCAN+U+rVV10 single point (24 atoms, 24 k-points, light settings): 35 s on 4 vCPUs (AMD EPYC).", "r²SCAN+U+rVV10 search for the lowest filling of the orbitals, 2 runs (24 atoms, spin-polarised, light settings): 3.5 min (6 k-points) and 18 min (9 k-points) on 4 vCPUs (AMD EPYC).", "r²SCAN+U+rVV10 search for the lowest filling of the orbitals (48 atoms, 4 k-points, spin-polarised, light settings): 57 s on 16 vCPUs (AMD EPYC).", "r²SCAN+U+rVV10 relaxation, 21 runs (spin-polarised): from 42 s (24 atoms, 72 k-points, 2 steps) to 9.1 min (48 atoms, 48 k-points, 12 steps) on 16 vCPUs (AMD EPYC), summing to 54 min.", "r²SCAN+U+rVV10 single point, 6 runs (spin-polarised, light settings): from 97 s (24 atoms, 48 k-points) to 8.6 min (48 atoms, 30 k-points) on 16 vCPUs (AMD EPYC), summing to 24 min.", "r²SCAN+U+rVV10 single point with band energies, 3 runs (48 atoms, spin-polarised): from 51 s (8 k-points, bands at 15 k-points) to 4.6 min (48 k-points, bands at 48 k-points) on 16 vCPUs (AMD EPYC), summing to 9.6 min.", "r²SCAN+U+rVV10+SOC single point with band energies (48 atoms, 8 k-points, bands at 15 k-points): 11 min on 32 vCPUs (AMD EPYC).", "Together these used 40 vCPU-hours."]}}